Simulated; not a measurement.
{"formula": "TbHSe", "space_group": "P-6m2", "property": "Bader charges", "method": {"name": "r²SCAN, with Bader's analysis of the density", "program": "our DFT code", "known_error": "In our tests on ten compounds of lanthanides with 4f in the core, our DFT code's charge on the lanthanide was 0.03 to 0.08 e higher than VASP's, and no other element's differed by more."}, "notes": ["A Bader charge is not an oxidation state: in a salt it's usually smaller, and in an alloy it also counts how the atoms share the space.", "Our own script averages the atoms' charges, and gives any maximum of the density on a bond between two like atoms of a non-metal or metalloid to those atoms.", "The remaining notes are on the crystal's structure and ground state.", "Tb is calculated as trivalent, with its 4f electrons held in the core, so their moment and levels are left out. Its PAW file is pslibrary's, regenerated with an added f projector that was set by agreement with VASP.", "The gap in r²SCAN is usually too narrow, but the 4f levels that are left out, above all Pr's and Tb's, can really lie inside a wide gap, and make the real one narrower still."], "caution": "The crystal's structure or ground state is in some doubt; see the notes after the results.", "structure": {"cell": {"a": 3.847, "c": 3.923}, "sites": [["Tb", "1a", 0, 0, 0], ["H", "1c", "1/3", "2/3", 0], ["Se", "1f", "2/3", "1/3", 0.5]], "relaxed_in": "r²SCAN", "starting_structure": "a calculated one from the Materials Project"}, "values": {"mean_charges_e": {"Tb": 1.83, "H": -0.61, "Se": -1.22}, "mean_basin_volumes_Å3": {"Tb": 15.5, "H": 7.5, "Se": 27.3}}, "ground_state": {"method": "r²SCAN", "program": "our DFT code", "energy_above_hull_meV_per_atom": 0, "magnetic_order_without_4f_moments": "none"}, "notes_on_the_results": {"notes": ["The remaining notes are on the crystal's structure and ground state.", "Learned potentials relaxed some other structures of this formula and put them higher, and DFT didn't calculate them, so one may still be lower."]}, "run_times": {"this_property": ["Our DFT code, r²SCAN single point with Bader charges (3 atoms, 10×10×10 k-mesh): 4 s on 4 vCPUs (AMD EPYC)."]}}